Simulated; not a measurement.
{"formula": "Cr2CoPt9", "space_group": "P4/mmm", "property": "Bader charges", "method": {"name": "r²SCAN, with Bader's analysis of the density", "program": "our DFT code", "known_error": "In our tests on over 100 crystals, our DFT code's and VASP's mean charges of an element differed by 0.01 e in the median, and by about 0.3 e at most, in perchlorates, where our DFT code's match a calculation with all the electrons."}, "notes": ["Sites are numbered by element in the order of the structure's list, and are given only where an element's atoms differ by 0.05 e or more.", "A Bader charge is not an oxidation state: in a salt it's usually smaller, and in an alloy it also counts how the atoms share the space.", "Our own script averages the atoms' charges, and gives any maximum of the density on a bond between two like atoms of a non-metal or metalloid to those atoms.", "Electrons between the atoms, as in an electride, count as an atom's unless the density has a maximum there.", "The values leave out spin–orbit coupling.", "The remaining notes are on the crystal's structure and ground state.", "r²SCAN can give a metal moments that are too large, or that the real one lacks, and can choose the wrong order."], "values": {"mean_charges_e": {"Cr": 1.19, "Co": 0.78, "Pt": -0.35}, "charges_of_unlike_sites_e": {"Pt1": -0.26, "Pt2": -0.4, "Pt3": -0.4, "Pt4": -0.33}, "mean_basin_volumes_Å3": {"Cr": 9.5, "Co": 9.8, "Pt": 16.5}}, "structure": {"cell": {"a": 3.897, "c": 11.652}, "sites": [["Cr", "2g", 0, 0, 0.3324], ["Co", "1a", 0, 0, 0], ["Pt", "1c", 0.5, 0.5, 0], ["Pt", "2e", 0, 0.5, 0.5], ["Pt", "2h", 0.5, 0.5, 0.3316], ["Pt", "4i", 0, 0.5, 0.1645]], "relaxed_in": "r²SCAN", "starting_structure": "a calculated one from the Alexandria database"}, "ground_state": {"method": "r²SCAN", "program": "our DFT code", "energy_above_hull_meV_per_atom": 0, "magnetic_order": "antiferromagnetic"}, "run_times": {"this_property": ["Our DFT code, r²SCAN single point with Bader charges (24 atoms, 243 k-points, spin-polarised): 74 s on 16 vCPUs (AMD EPYC)."]}}